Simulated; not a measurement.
{"formula": "Ba4In2Te2Se5", "space_group": "P4/mbm", "property": "relaxed structure and formation energy", "method": {"name": "r²SCAN+rVV10", "program": "dft", "known_error": "On compounds with a large volume per atom in our tests, it missed measured formation enthalpies by 0.06 eV per atom and volumes by 1.7% on average. Its competing phases and elements may have used any of our builds. Put on one zero, their energies agreed within 0.13 meV per atom in nine of ten, but about one magnetic run in fifty ended in another state."}, "notes": ["A learned potential took the relaxation's first steps, and DFT finished it. No distortion of lower symmetry was looked for, except any that an order of spins or orbitals brings, so the crystal may be unstable against one.", "The values with spin–orbit coupling rest on a further run, with no atom moved. All the others leave it out.", "The hull is built from a list of measured and predicted phases of these elements, in the same method. Most of those were relaxed by a learned potential and then loosely by DFT, which in a few left the potential's cell as it was.", "A label such as Ba1 counts that element's sites, in the structure's order.", "The formation energy is relative to bcc Ba, fcc In, trigonal Te and trigonal Se.", "Our list of phases has no other structure of this formula, so none was compared.", "The gap in r²SCAN+rVV10 is typically 20 to 30% too narrow, by our tests.", "With spin–orbit coupling a gap in r²SCAN+rVV10 is usually too narrow, so it needn't be nearer the real one than the gap without."], "caution": "Some of these results are doubtful; see the notes after them.", "values": {"formation_energy_eV_per_atom": -1.726, "energy_above_hull_meV_per_atom": 0, "cohesive_energy_eV_per_atom": 4.24, "band_gap_eV": 2.18, "gap_is_direct": false, "least_direct_gap_eV": 2.21, "density_g_per_cm3": 5.65, "volume_Å3_per_atom": 32.29, "magnetic_order": "none", "formation_energy_with_spin_orbit_eV_per_atom": -1.724, "band_gap_with_spin_orbit_eV": 2.04, "least_direct_gap_with_spin_orbit_eV": 2.05, "dimensions_of_bonding": 3, "is_polar": false, "nearest_neighbours_Å": {"In–Se": 2.56, "In–Te": 2.82, "Ba–Se": 3.18}, "neighbours": {"Ba1": "5 Se (1 at 3.25 and 4 at 3.39 Å) and 4 Te at 3.97 Å", "Ba2": "8 Se (2 at 3.18, 2 at 3.25 and 4 at 3.51 Å)", "In": "2 Se at 2.56 Å (98° apart) and 2 Te at 2.82 Å [InSe₂Te₂ tetrahedron, angles 98 to 114°]", "Te": "2 In at 2.82 Å (77° apart) and 4 Ba at 3.97 Å", "Se1": "6 Ba at 3.25 Å", "Se2": "1 In at 2.56 Å and 5 Ba (1 at 3.18, 2 at 3.39 and 2 at 3.51 Å)"}, "shortest_distances_of_other_pairs_Å": {"In–In": 3.51, "Ba–Ba": 3.77}, "lowest_mixture_of_other_formulas": [{"formula": "Ba5In4Te4Se7", "space_group": "Imm2", "share_of_atoms": 0.769, "formation_energy_eV_per_atom": -1.508, "structure_is_by_analogy": true}, {"formula": "BaSe", "space_group": "Fm-3m", "share_of_atoms": 0.231, "formation_energy_eV_per_atom": -2.395, "structure_is_from": "the Materials Project"}], "energy_above_that_mixture_meV_per_atom": -13}, "structure": {"cell": {"a": 8.605, "c": 11.338}, "sites": [["Ba", "4e", 0, 0, 0.2867], ["Ba", "4g", 0.155, 0.655, 0], ["In", "4f", 0, 0.5, 0.345], ["Te", "4h", 0.1815, 0.6815, 0.5], ["Se", "2a", 0, 0, 0], ["Se", "8k", 0.3408, 0.8408, 0.1977]], "relaxed_in": "r²SCAN+rVV10", "before_relaxation": {"source": "a calculated one from the Materials Project", "space_group": "P4/mbm", "cell": {"a": 8.762, "c": 11.492}, "sites": [["Ba", "4e", 0, 0, 0.2848], ["Ba", "4g", 0.1574, 0.6574, 0], ["In", "4f", 0, 0.5, 0.3453], ["Te", "4h", 0.18, 0.68, 0.5], ["Se", "2a", 0, 0, 0], ["Se", "8k", 0.3415, 0.8415, 0.1982]]}}, "notes_on_the_results": {"notes": ["Through its 4 Te and 5 Se, Ba1 shares faces with 5 Ba, edges with 4 Ba and 4 In, and corners with 9 Ba and 4 In. Through its 8 Se, Ba2 shares faces with 9 Ba, edges with 2 In, and corners with 6 Ba and 2 In. Through its 2 Te and 2 Se, In shares edges with 6 Ba and 1 In, and corners with 6 Ba.", "The relaxed crystal is itself among the listed phases, one from the Materials Project, and the Materials Project or the COD lists a sample in its space group.", "No moments survive from a start with parallel spins.", "The band gap is indirect, from a point near k = (0.17, 0.17, 0) to a point near k = (0.25, 0.25, 0.5). At their nearest, the two edges' k-points lie 0.29 Å⁻¹ apart. The least direct gap lies at Γ. Here k is in the reciprocal axes of the conventional cell.", "Its band edges weren't searched for again with spin–orbit coupling, so its gap with that may be too wide."]}, "run_times": {"relaxation_and_ground_state": ["r²SCAN+rVV10 single point, 2 runs (26 atoms): 15 s (18 k-points, spin-polarised) and 17 s (54 k-points) on 16 vCPUs (AMD EPYC).", "r²SCAN+rVV10 single point (26 atoms, 8 k-points): 17 s on 4 vCPUs (Intel Xeon 6975P-C).", "r²SCAN+rVV10 relaxation (26 atoms, 18 k-points, 6 steps): 29 s on 4 vCPUs (Intel Xeon 6975P-C).", "r²SCAN+rVV10 single point with band energies, 3 runs (26 atoms, 18 k-points): from 26 s (bands at 16 k-points) to 39 s (bands at 4 k-points) on 4 vCPUs, summing to 95 s.", "r²SCAN+rVV10 single point with band energies (26 atoms, 18 k-points, bands at 26 k-points): 18 s on 16 vCPUs (AMD EPYC).", "r²SCAN+rVV10+SOC single point with band energies (26 atoms, 8 k-points, bands at 12 k-points): 4 s on one H100 GPU.", "Together these used 23 vCPU-minutes and 4 s of an H100."]}}